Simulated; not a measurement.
{"material": "amorphous SiO₂/largely crystalline HfO₂ with an oxide layer of 50% Al and 50% Po", "family": "dipole layers between amorphous silica and largely crystalline hafnia", "design": {"dopant": "Al", "codopant": "Po", "share": 50}, "added_cations_1e14_per_cm2": {"Al": 3.63, "Po": 3.63}, "method": "Learned potentials made this structure. NEP89 quenched the two films, and PET-MAD relaxed them, and then, with every mass set to 25 u, melted the middle of the stack at 5000 K, held it at 3200 K for 4.5 ps, cooled it to 1400 K in 9 ps and then to 100 K, and relaxed it. r²SCAN at 500 eV (PAW, Γ point, dipole correction) then relaxed it for up to 12 steps, towards 0.12 eV/Å. Atoms tagged 0 stayed where the potentials put them, and those tagged 2 moved as one body. The undoped stacks' and crystalline oxides' values were calculated beforehand in the DFT code, with the same PAW files. A threshold shift is the vacuum step of a blank, which is the same stack with a layer of HfO₂, less this stack's.", "check_against_measurements": "This method missed its check: for six elements, differences between mean shifts were 0.32 V off, where 0.25 was allowed and predicting no change gives 0.44. That supports a large change's direction, and not its size. The other quantities are unchecked. Measured with Al alone, in other stacks: +40 mV for each 10¹⁴/cm² (Suarez-Segovia et al., IEEE Electron Device Letters), and +0.12 V for 0.56 nm of its oxide (Zheng et al., IEEE Transactions on Electron Devices, 2022). No measured shift was compared for Po.", "limits": "There is no silicon channel, gate metal or fixed charge, and the layer was put at the interface by hand. The potentials have no explicit long-range electrostatics. PET-MAD's energies favour large dipoles more than r²SCAN's do, so it probably exaggerates differences between layers. The slab's free faces can set its gap. The melt's height is fixed by an assumed volume for each oxide, which the added thickness mostly repeats.", "note": "This is one small glass. Its step scatters from glass to glass by 0.6 to 1.2 V, depending on the layer, so only the mean of many is a prediction. A state's shares are as the DFT code divides it among the atoms, and another division would give other shares.", "zero_of_the_shifts": "The blank only adds HfO₂ to HfO₂, which should shift nothing, yet its vacuum step lies 0.26 ± 0.05 V from that of the stack with no layer, for an unknown cause. So the zero of these shifts is unsure by about that much, and those from the blank were mostly more negative than the measured ones.", "threshold_shift_of_all_cells_V": {"mean": -0.625, "standard_error": 0.078, "cells": 123, "mean_from_the_stack_with_no_layer": -0.358}, "r2SCAN": {"vacuum_step_hafnia_less_silica_eV": -1.387, "slab_gap_eV": 3.667, "highest_filled_state_shares": {"O": 0.96, "Si": 0.03, "Hf": 0.0, "Po": 0.01, "Al": 0.0}, "lowest_empty_state_shares": {"O": 0.47, "Si": 0.0, "Hf": 0.09, "Po": 0.43, "Al": 0.0}, "threshold_shift_V": -0.157, "largest_force_left_eV_per_angstrom": 0.118, "dopants": {"Al": {"effective_coordination_number": 4.35, "oxygen_bond_angstrom": 1.808, "share_of_its_oxygens_on_Si": 0.53, "share_of_its_oxygens_on_Hf": 0.4}, "Po": {"effective_coordination_number": 3.82, "oxygen_bond_angstrom": 2.087, "share_of_its_oxygens_on_Si": 0.4, "share_of_its_oxygens_on_Hf": 0.47}}, "Si_O_Si_bridges": 41, "oxygens_on_one_Si": 15, "O_O_bonds": 0}, "structure_from_the_learned_potentials": {"cell_angstrom": [10.5, 10.5, 29.0], "elements": "O Si Si Si O O O Si O O O O O O O Si O O Si Si O O Si O O Si O O Si O Si O Si O Si O O O Si O O O O O Si Si O O O Si O O O O Si O O Si O O O O O Si O Si O Si Si Si O O O O O Hf O Hf O O Hf Hf Hf Hf Hf O O O Hf O O O O Hf O Hf O O O O O O O O O O O O O Hf O Hf Hf O Hf Hf O O O O Hf Hf O O O Hf O O Hf O Hf Hf Hf O O O Hf O O O O Hf O O Po Po Al O O O O O O O O O Al O O O Po Al O Al Po O", "tags": "1110101001101010110001001000111010000111111011110110101010000101001110101111211111112121212222212212122212221221222111112111222111222211221221211111111111111111111111", "positions_angstrom": [[9.078, 7.45, 10.609], [5.97, 8.447, 10.226], [2.684, 5.755, 14.209], [6.634, 8.382, 7.436], [8.092, 1.474, 12.127], [3.826, 2.789, 8.751], [6.947, 8.413, 11.553], [9.465, 2.589, 8.203], [0.504, 2.255, 7.74], [6.439, 2.097, 14.257], [2.913, 4.947, 10.11], [0.215, 10.23, 7.697], [4.13, 8.737, 13.199], [9.564, 5.928, 6.016], [3.161, 6.966, 15.195], [0.152, 10.073, 6.062], [7.902, 7.535, 16.281], [1.463, 4.355, 12.267], [8.408, 1.641, 5.767], [4.251, 2.934, 7.211], [5.741, 6.997, 7.438], [2.213, 9.836, 11.837], [5.97, 5.375, 7.358], [7.142, 5.053, 6.295], [7.11, 4.429, 15.388], [5.689, 0.572, 6.029], [8.088, 7.968, 6.892], [10.138, 7.206, 8.327], [9.441, 1.466, 11.256], [3.311, 5.808, 12.722], [6.118, 5.364, 10.304], [8.391, 1.663, 7.401], [3.762, 3.572, 10.205], [6.766, 9.087, 8.878], [2.854, 0.858, 6.074], [1.548, 0.157, 5.402], [4.211, 0.313, 5.359], [1.369, 0.798, 9.891], [0.004, 7.341, 9.891], [6.58, 2.617, 18.531], [5.189, 4.124, 10.829], [0.838, 8.71, 9.938], [7.316, 5.711, 11.378], [4.683, 4.481, 6.912], [8.009, 7.174, 11.763], [6.519, 2.957, 15.645], [8.682, 7.174, 13.222], [9.232, 2.134, 9.761], [3.076, 2.492, 6.149], [1.73, 2.735, 12.232], [0.796, 6.225, 10.772], [6.43, 4.784, 8.794], [5.522, 6.88, 10.049], [9.149, 4.119, 7.807], [10.153, 9.962, 16.275], [2.651, 0.53, 7.685], [0.157, 0.618, 15.317], [9.586, 7.378, 6.793], [9.504, 0.503, 5.368], [8.792, 3.213, 5.368], [6.974, 1.133, 5.178], [3.029, 2.555, 11.256], [6.045, 9.573, 6.523], [3.475, 8.795, 11.704], [5.433, 1.809, 7.065], [8.686, 4.574, 6.313], [0.174, 2.33, 11.864], [0.97, 10.025, 10.818], [2.371, 5.916, 11.314], [1.196, 0.878, 8.318], [7.77, 9.723, 14.463], [10.424, 8.464, 5.896], [8.427, 2.7, 20.128], [3.275, 2.741, 18.302], [1.389, 2.804, 20.081], [8.301, 6.649, 18.374], [10.138, 1.333, 22.007], [3.141, 4.161, 19.716], [4.808, 7.969, 20.023], [5.001, 8.147, 16.553], [4.882, 1.433, 18.606], [9.999, 3.912, 19.554], [10.298, 9.154, 19.642], [6.707, 9.426, 19.757], [6.638, 5.112, 23.395], [1.297, 5.208, 19.235], [4.889, 9.064, 23.76], [4.806, 2.767, 20.228], [4.889, 7.696, 22.289], [9.358, 4.81, 17.663], [3.133, 3.861, 21.81], [6.637, 6.579, 22.001], [10.141, 3.861, 21.812], [10.137, 5.11, 23.398], [3.136, 1.332, 22.004], [8.238, 1.454, 18.239], [4.885, 3.814, 23.76], [1.39, 9.06, 23.761], [5.047, 2.806, 16.39], [10.137, 6.58, 22.005], [8.5, 10.442, 19.635], [1.39, 3.814, 23.772], [1.387, 1.003, 23.822], [8.387, 1.007, 23.821], [6.694, 8.067, 18.303], [8.384, 6.258, 23.819], [6.645, 3.859, 21.812], [4.889, 1.005, 23.814], [4.796, 5.319, 19.899], [4.888, 2.446, 22.288], [6.645, 9.109, 21.806], [1.53, 1.418, 18.372], [1.387, 7.695, 22.287], [1.386, 6.257, 23.819], [8.388, 7.697, 22.287], [4.913, 6.772, 18.323], [10.307, 8.525, 15.551], [3.25, 0.176, 18.124], [0.478, 10.088, 17.723], [1.421, 8.046, 20.24], [10.138, 10.357, 23.392], [3.061, 9.297, 19.699], [10.227, 7.493, 18.314], [1.386, 0.051, 19.951], [3.139, 6.581, 22.005], [6.64, 10.36, 23.391], [10.14, 9.11, 21.805], [8.644, 10.255, 16.892], [6.604, 4.197, 19.745], [8.43, 7.954, 20.117], [1.387, 2.448, 22.296], [8.39, 2.45, 22.294], [3.137, 10.357, 23.391], [8.393, 3.815, 23.771], [10.135, 3.4, 14.855], [2.9, 7.73, 18.186], [3.136, 5.109, 23.396], [6.641, 1.331, 22.002], [6.409, 0.15, 17.924], [4.889, 6.257, 23.822], [8.391, 9.064, 23.762], [6.845, 9.258, 16.354], [3.137, 9.109, 21.804], [2.936, 4.436, 15.064], [6.625, 0.364, 13.27], [10.115, 4.931, 13.373], [3.375, 3.543, 16.523], [2.947, 7.451, 11.027], [6.543, 5.536, 18.137], [10.126, 2.258, 18.247], [5.381, 10.162, 15.104], [8.402, 5.26, 19.931], [9.992, 10.417, 11.343], [4.682, 9.325, 10.697], [1.978, 2.078, 13.654], [1.892, 2.416, 16.464], [0.924, 2.121, 15.032], [1.081, 6.179, 14.017], [7.946, 2.451, 16.42], [9.416, 5.713, 15.205], [1.455, 6.412, 17.542], [9.053, 7.438, 14.963], [4.94, 0.016, 20.044], [8.792, 4.19, 16.036], [3.638, 8.996, 15.219], [3.437, 5.175, 17.676]]}, "structure_after_r2SCAN": {"cell_angstrom": [10.5, 10.5, 29.0], "elements": "O Si Si Si O O O Si O O O O O O O Si O O Si Si O O Si O O Si O O Si O Si O Si O Si O O O Si O O O O O Si Si O O O Si O O O O Si O O Si O O O O O Si O Si O Si Si Si O O O O O Hf O Hf O O Hf Hf Hf Hf Hf O O O Hf O O O O Hf O Hf O O O O O O O O O O O O O Hf O Hf Hf O Hf Hf O O O O Hf Hf O O O Hf O O Hf O Hf Hf Hf O O O Hf O O O O Hf O O Po Po Al O O O O O O O O O Al O O O Po Al O Al Po O", "tags": "1110101001101010110001001000111010000111111011110110101010000101001110101111211111112121212222212212122212221221222111112111222111222211221221211111111111111111111111", "positions_angstrom": [[8.96, 7.499, 10.514], [5.899, 8.488, 10.178], [2.543, 6.063, 14.081], [6.634, 8.382, 7.436], [8.033, 1.641, 12.068], [3.826, 2.789, 8.751], [6.846, 8.492, 11.517], [9.465, 2.589, 8.203], [0.504, 2.255, 7.74], [6.321, 2.36, 14.041], [2.872, 5.042, 10.038], [0.215, 10.23, 7.697], [4.147, 8.832, 13.104], [9.564, 5.928, 6.016], [2.901, 7.292, 15.088], [0.152, 10.073, 6.062], [7.829, 7.805, 16.098], [1.444, 4.527, 12.206], [8.408, 1.641, 5.767], [4.251, 2.934, 7.211], [5.741, 6.997, 7.438], [2.184, 9.902, 11.851], [5.97, 5.375, 7.358], [7.142, 5.053, 6.295], [7.083, 4.73, 15.078], [5.689, 0.572, 6.029], [8.088, 7.968, 6.892], [10.138, 7.206, 8.327], [9.417, 1.595, 11.27], [3.294, 5.979, 12.654], [6.07, 5.406, 10.282], [8.391, 1.663, 7.401], [3.705, 3.653, 10.145], [6.766, 9.087, 8.878], [2.854, 0.858, 6.074], [1.548, 0.157, 5.402], [4.211, 0.313, 5.359], [1.328, 0.841, 9.895], [-0.073, 7.416, 9.879], [6.463, 2.945, 18.315], [5.117, 4.193, 10.808], [0.695, 8.81, 9.995], [7.254, 5.773, 11.369], [4.683, 4.481, 6.912], [7.911, 7.269, 11.688], [6.424, 3.289, 15.383], [8.645, 7.325, 13.105], [9.221, 2.157, 9.747], [3.076, 2.492, 6.149], [1.668, 2.908, 12.168], [0.721, 6.305, 10.75], [6.43, 4.784, 8.794], [5.462, 6.914, 10.023], [9.149, 4.119, 7.807], [10.04, 10.25, 16.089], [2.651, 0.53, 7.685], [-0.01, 0.901, 15.104], [9.586, 7.378, 6.793], [9.504, 0.503, 5.368], [8.792, 3.213, 5.368], [6.974, 1.133, 5.178], [2.92, 2.664, 11.166], [6.045, 9.573, 6.523], [3.433, 8.862, 11.627], [5.433, 1.809, 7.065], [8.686, 4.574, 6.313], [0.094, 2.559, 11.832], [0.916, 10.113, 10.867], [2.317, 6.0, 11.258], [1.196, 0.878, 8.318], [7.674, 9.926, 14.284], [10.424, 8.464, 5.896], [8.302, 3.069, 19.897], [3.177, 3.082, 18.098], [1.278, 3.172, 19.859], [8.177, 6.985, 18.174], [10.016, 1.732, 21.785], [3.032, 4.522, 19.497], [4.699, 8.348, 19.795], [4.922, 8.368, 16.276], [4.772, 1.766, 18.41], [9.883, 4.267, 19.34], [10.167, 9.502, 19.423], [6.581, 9.771, 19.536], [6.516, 5.511, 23.173], [1.176, 5.574, 19.02], [4.767, 9.463, 23.538], [4.694, 3.151, 20.002], [4.767, 8.095, 22.068], [9.221, 5.104, 17.473], [3.011, 4.26, 21.588], [6.515, 6.978, 21.779], [10.019, 4.26, 21.591], [10.015, 5.509, 23.176], [3.013, 1.731, 21.782], [8.125, 1.794, 18.028], [4.763, 4.214, 23.538], [1.268, 9.459, 23.539], [4.948, 3.206, 16.13], [10.014, 6.979, 21.783], [8.377, 10.798, 19.418], [1.268, 4.213, 23.55], [1.265, 1.402, 23.6], [8.265, 1.406, 23.599], [6.568, 8.395, 18.083], [8.262, 6.657, 23.597], [6.522, 4.258, 21.59], [4.766, 1.404, 23.592], [4.68, 5.696, 19.702], [4.766, 2.845, 22.067], [6.523, 9.508, 21.584], [1.411, 1.76, 18.191], [1.265, 8.094, 22.065], [1.264, 6.656, 23.597], [8.266, 8.096, 22.065], [4.792, 7.091, 18.123], [10.242, 8.805, 15.383], [3.146, 0.505, 17.91], [0.38, 10.4, 17.52], [1.298, 8.402, 20.001], [10.016, 10.756, 23.171], [2.939, 9.649, 19.483], [10.102, 7.817, 18.089], [1.266, 0.406, 19.749], [3.017, 6.98, 21.783], [6.518, 10.76, 23.169], [10.018, 9.509, 21.584], [8.533, 10.532, 16.709], [6.488, 4.538, 19.523], [8.302, 8.321, 19.891], [1.265, 2.847, 22.074], [8.268, 2.849, 22.072], [3.015, 10.756, 23.169], [8.271, 4.214, 23.549], [10.078, 3.666, 14.664], [2.796, 8.093, 17.953], [3.014, 5.508, 23.174], [6.519, 1.73, 21.78], [6.288, 0.468, 17.709], [4.767, 6.656, 23.6], [8.269, 9.463, 23.541], [6.745, 9.539, 16.16], [3.015, 9.508, 21.582], [2.643, 4.748, 14.969], [6.539, 0.597, 13.138], [10.057, 5.196, 13.209], [3.251, 3.852, 16.351], [2.868, 7.547, 10.926], [6.422, 5.86, 17.913], [10.012, 2.584, 18.033], [5.271, 10.483, 14.951], [8.282, 5.621, 19.729], [9.998, 10.574, 11.482], [4.614, 9.393, 10.591], [1.952, 2.227, 13.566], [1.792, 2.669, 16.294], [0.824, 2.371, 14.879], [0.986, 6.521, 13.695], [7.825, 2.767, 16.197], [9.448, 5.976, 15.063], [1.342, 6.78, 17.353], [9.011, 7.684, 14.821], [4.83, 0.391, 19.852], [8.719, 4.472, 15.835], [3.565, 9.259, 15.039], [3.325, 5.513, 17.482]]}, "run_times": ["melt and quench of 2 cells with the learned potential PET-MAD, 64 runs (166 atoms): 2,505 to 5,119 s each on 4 vCPUs (AMD EPYC, Intel Xeon).", "r²SCAN relaxation, 127 runs (166 atoms): 404 to 3,787 s each on 16 vCPUs (AMD EPYC, Intel Xeon).", "HSE06 single point, 4 runs (166 atoms): 652 to 1,815 s each on 16 vCPUs (AMD EPYC, Intel Xeon)."]}